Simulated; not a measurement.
{"material": "amorphous SiO₂/largely crystalline HfO₂ with an oxide layer of 75% Ga and 25% Te", "family": "dipole layers between amorphous silica and largely crystalline hafnia", "design": {"dopant": "Te", "codopant": "Ga", "share": 75}, "added_cations_1e14_per_cm2": {"Ga": 5.44, "Te": 1.81}, "method": "Learned potentials made this structure. NEP89 quenched the two films, and PET-MAD relaxed them, and then, with every mass set to 25 u, melted the middle of the stack at 5000 K, held it at 3200 K for 4.5 ps, cooled it to 1400 K in 9 ps and then to 100 K, and relaxed it. r²SCAN at 500 eV (PAW, Γ point, dipole correction) then relaxed it for up to 12 steps, towards 0.12 eV/Å. Atoms tagged 0 stayed where the potentials put them, and those tagged 2 moved as one body. The undoped stacks' and crystalline oxides' values were calculated beforehand in the DFT code, with the same PAW files. A threshold shift is the vacuum step of a blank, which is the same stack with a layer of HfO₂, less this stack's.", "check_against_measurements": "This method missed its check: for six elements, differences between mean shifts were 0.32 V off, where 0.25 was allowed and predicting no change gives 0.44. That supports a large change's direction, and not its size. The other quantities are unchecked. No measured shift was compared for Ga. No measured shift was compared for Te.", "limits": "There is no silicon channel, gate metal or fixed charge, and the layer was put at the interface by hand. The potentials have no explicit long-range electrostatics. PET-MAD's energies favour large dipoles more than r²SCAN's do, so it probably exaggerates differences between layers. The slab's free faces can set its gap. The melt's height is fixed by an assumed volume for each oxide, which the added thickness mostly repeats.", "note": "This is one small glass. Its step scatters from glass to glass by 0.6 to 1.2 V, depending on the layer, so only the mean of many is a prediction. A state's shares are as the DFT code divides it among the atoms, and another division would give other shares.", "zero_of_the_shifts": "The blank only adds HfO₂ to HfO₂, which should shift nothing, yet its vacuum step lies 0.26 ± 0.05 V from that of the stack with no layer, for an unknown cause. So the zero of these shifts is unsure by about that much, and those from the blank were mostly more negative than the measured ones. This layer's mean shift is negative from the blank and positive from the stack with no layer, so the calculation doesn't show which way it moves a threshold.", "threshold_shift_of_all_cells_V": {"mean": -0.071, "standard_error": 0.067, "cells": 128, "mean_from_the_stack_with_no_layer": 0.193}, "r2SCAN": {"vacuum_step_hafnia_less_silica_eV": -2.047, "slab_gap_eV": 3.96, "highest_filled_state_shares": {"Si": 0.01, "O": 0.95, "Hf": 0.01, "Ga": 0.02, "Te": 0.0}, "lowest_empty_state_shares": {"Si": 0.0, "O": 0.43, "Hf": 0.49, "Ga": 0.05, "Te": 0.02}, "threshold_shift_V": 0.442, "largest_force_left_eV_per_angstrom": 0.085, "dopants": {"Ga": {"effective_coordination_number": 4.28, "oxygen_bond_angstrom": 1.897, "share_of_its_oxygens_on_Si": 0.18, "share_of_its_oxygens_on_Hf": 0.73}, "Te": {"effective_coordination_number": 3.05, "oxygen_bond_angstrom": 1.91, "share_of_its_oxygens_on_Si": 0.14, "share_of_its_oxygens_on_Hf": 0.57}}, "Si_O_Si_bridges": 43, "oxygens_on_one_Si": 10, "O_O_bonds": 0}, "structure_from_the_learned_potentials": {"cell_angstrom": [10.5, 10.5, 29.0], "elements": "Si Si O O Si O O Si O Si Si Si O O O O Si Si O O O O Si O O O O O Si O Si O O O O O Si O Si O Si O O O O O O O O O Si O Si Si Si Si O Si O O O O O Si Si O O O O O O Si O Hf O Hf O O O O O O O O O Hf O Hf Hf O O O O O O Hf Hf O Hf Hf O O O O O O Hf Hf O Hf Hf Hf O O Hf O Hf O O Hf O Hf O O Hf Hf O Hf O O O O O O Hf O O O O Hf O Hf O O O O Ga O Ga Te O O O O Ga O Ga O Te O O Ga O O Ga", "tags": "011000010001101000101101010110100101011010111000000101110001111011010101222121111121211212211212111121122221112122212222222212112221112211221111111111111111111111111", "positions_angstrom": [[4.136, 7.156, 6.31], [7.858, 0.297, 11.589], [7.671, 1.618, 10.58], [8.192, 3.64, 8.628], [0.783, 10.255, 5.962], [3.46, 0.611, 8.994], [5.888, 6.121, 8.528], [3.994, 6.552, 11.553], [10.328, 5.417, 7.906], [1.398, 2.364, 6.455], [1.23, 7.497, 5.881], [6.902, 6.952, 12.762], [8.483, 0.934, 12.914], [1.045, 3.868, 6.031], [1.97, 3.708, 9.416], [9.166, 0.664, 8.827], [3.33, 0.616, 7.386], [4.938, 7.411, 8.925], [7.16, 8.261, 13.651], [4.761, 0.127, 6.847], [5.914, 1.225, 13.848], [7.207, 5.672, 13.771], [5.347, 4.935, 7.506], [3.884, 0.422, 11.863], [4.253, 4.158, 8.415], [8.736, 9.522, 11.044], [7.31, 9.97, 7.062], [1.298, 6.503, 9.888], [9.11, 7.953, 10.928], [4.71, 5.647, 6.19], [8.702, 2.197, 9.488], [0.608, 2.029, 7.836], [0.932, 1.259, 5.326], [1.682, 1.363, 10.486], [3.703, 7.352, 7.868], [3.846, 5.097, 10.876], [5.804, 9.42, 7.131], [4.066, 2.595, 10.551], [6.138, 5.418, 14.986], [8.168, 1.87, 6.681], [0.987, 2.424, 9.446], [9.794, 10.191, 6.558], [6.349, 10.199, 11.763], [4.674, 9.487, 13.913], [2.546, 6.916, 12.193], [0.265, 6.257, 5.437], [1.03, 7.616, 7.51], [5.348, 8.243, 6.063], [2.071, 10.156, 6.98], [5.714, 8.797, 8.634], [7.937, 3.423, 7.054], [10.07, 2.755, 10.146], [8.584, 0.428, 7.305], [3.312, 1.163, 10.522], [3.53, 3.93, 9.824], [1.11, 6.459, 11.519], [6.418, 3.913, 6.878], [10.377, 4.962, 6.344], [2.784, 7.264, 5.453], [4.347, 7.596, 10.384], [10.418, 7.544, 11.831], [5.298, 6.669, 12.507], [6.83, 1.891, 16.674], [0.256, 6.779, 8.675], [5.226, 0.16, 12.835], [7.843, 7.017, 11.445], [2.973, 2.084, 6.757], [9.482, 7.543, 9.377], [0.846, 8.879, 5.11], [10.189, 5.379, 14.288], [8.918, 4.305, 6.099], [3.758, 4.004, 15.545], [3.494, 0.3, 23.826], [10.114, 7.297, 22.362], [5.98, 2.048, 22.062], [8.22, 5.414, 19.639], [5.978, 5.547, 22.069], [4.758, 7.26, 20.312], [7.079, 4.788, 16.188], [2.131, 4.197, 19.355], [3.967, 6.676, 18.015], [9.938, 7.402, 20.102], [0.728, 9.046, 22.07], [0.417, 3.807, 16.515], [0.726, 5.548, 22.075], [9.172, 5.207, 15.993], [4.332, 4.092, 17.073], [2.201, 2.048, 23.454], [5.88, 0.257, 17.63], [8.742, 3.796, 23.831], [8.703, 2.053, 21.866], [2.56, 8.673, 15.582], [8.949, 0.061, 15.515], [3.456, 2.055, 21.87], [4.102, 0.322, 20.256], [10.113, 3.798, 22.359], [0.458, 3.53, 18.502], [0.76, 4.944, 11.936], [6.133, 3.56, 17.733], [8.595, 1.831, 19.76], [5.978, 9.047, 22.067], [0.733, 2.709, 13.653], [7.416, 0.206, 19.163], [3.454, 9.046, 21.873], [3.492, 3.797, 23.828], [8.7, 5.547, 21.874], [2.2, 5.546, 23.459], [3.487, 8.953, 19.762], [7.495, 7.5, 19.42], [8.686, 9.09, 19.724], [2.2, 9.046, 23.457], [7.815, 1.455, 14.729], [8.742, 0.3, 23.821], [8.741, 7.298, 23.832], [7.449, 9.046, 23.455], [6.41, 5.484, 18.635], [10.117, 0.298, 22.354], [6.301, 3.796, 23.88], [3.451, 5.547, 21.872], [7.451, 2.048, 23.451], [3.491, 7.297, 23.827], [4.866, 0.298, 22.356], [6.303, 0.3, 23.88], [1.051, 3.796, 23.886], [3.409, 5.644, 19.757], [7.449, 5.546, 23.457], [4.552, 3.908, 20.242], [3.485, 2.217, 19.72], [1.054, 0.299, 23.88], [1.051, 7.3, 23.89], [6.301, 7.298, 23.883], [5.044, 1.943, 18.491], [1.764, 1.79, 18.754], [2.197, 7.253, 20.03], [4.863, 3.797, 22.355], [8.703, 9.044, 21.872], [9.384, 5.07, 18.094], [1.186, 6.737, 17.393], [0.729, 2.049, 22.067], [4.864, 7.295, 22.356], [9.856, 0.233, 20.302], [2.83, 6.875, 16.387], [9.777, 9.269, 17.966], [9.816, 3.705, 20.224], [1.789, 9.434, 18.695], [5.346, 6.803, 15.465], [5.921, 8.521, 14.945], [8.766, 3.236, 14.799], [5.78, 7.255, 18.67], [9.936, 3.954, 13.067], [8.868, 7.154, 16.112], [9.822, 1.803, 18.196], [3.002, 2.614, 15.287], [5.113, 9.021, 18.506], [8.749, 8.949, 16.281], [4.183, 0.153, 16.512], [0.797, 7.763, 18.844], [7.407, 3.423, 19.38], [2.916, 10.48, 15.168], [5.065, 4.267, 14.593], [2.754, 5.257, 15.321], [1.155, 2.547, 15.415], [1.289, 0.741, 16.201], [6.78, 9.302, 16.395], [0.678, 0.353, 18.018]]}, "structure_after_r2SCAN": {"cell_angstrom": [10.5, 10.5, 29.0], "elements": "Si Si O O Si O O Si O Si Si Si O O O O Si Si O O O O Si O O O O O Si O Si O O O O O Si O Si O Si O O O O O O O O O Si O Si Si Si Si O Si O O O O O Si Si O O O O O O Si O Hf O Hf O O O O O O O O O Hf O Hf Hf O O O O O O Hf Hf O Hf Hf O O O O O O Hf Hf O Hf Hf Hf O O Hf O Hf O O Hf O Hf O O Hf Hf O Hf O O O O O O Hf O O O O Hf O Hf O O O O Ga O Ga Te O O O O Ga O Ga O Te O O Ga O O Ga", "tags": "011000010001101000101101010110100101011010111000000101110001111011010101222121111121211212211212111121122221112122212222222212112221112211221111111111111111111111111", "positions_angstrom": [[4.136, 7.156, 6.31], [7.67, 0.255, 11.519], [7.566, 1.581, 10.502], [8.192, 3.64, 8.628], [0.783, 10.255, 5.962], [3.46, 0.611, 8.994], [5.888, 6.121, 8.528], [3.891, 6.559, 11.514], [10.328, 5.417, 7.906], [1.398, 2.364, 6.455], [1.23, 7.497, 5.881], [6.786, 6.93, 12.752], [8.228, 0.888, 12.87], [1.045, 3.868, 6.031], [1.916, 3.733, 9.393], [9.166, 0.664, 8.827], [3.33, 0.616, 7.386], [4.938, 7.411, 8.925], [6.954, 8.245, 13.653], [4.761, 0.127, 6.847], [5.637, 1.134, 13.783], [6.972, 5.629, 13.778], [5.347, 4.935, 7.506], [3.688, 0.393, 11.811], [4.253, 4.158, 8.415], [8.571, 9.482, 11.001], [7.31, 9.97, 7.062], [1.28, 6.526, 9.896], [9.023, 7.935, 10.904], [4.71, 5.647, 6.19], [8.657, 2.182, 9.478], [0.608, 2.029, 7.836], [0.932, 1.259, 5.326], [1.6, 1.367, 10.433], [3.703, 7.352, 7.868], [3.759, 5.107, 10.849], [5.804, 9.42, 7.131], [3.983, 2.601, 10.551], [5.721, 5.34, 14.829], [8.168, 1.87, 6.681], [0.926, 2.455, 9.429], [9.794, 10.191, 6.558], [6.153, 10.169, 11.667], [4.376, 9.382, 13.735], [2.452, 6.903, 12.192], [0.265, 6.257, 5.437], [1.03, 7.616, 7.51], [5.348, 8.243, 6.063], [2.071, 10.156, 6.98], [5.714, 8.797, 8.634], [7.937, 3.423, 7.054], [10.01, 2.757, 10.154], [8.584, 0.428, 7.305], [3.218, 1.178, 10.484], [3.48, 3.935, 9.798], [1.012, 6.482, 11.509], [6.418, 3.913, 6.878], [10.377, 4.962, 6.344], [2.784, 7.264, 5.453], [4.287, 7.603, 10.363], [10.344, 7.591, 11.816], [5.19, 6.66, 12.468], [6.371, 1.783, 16.552], [0.256, 6.779, 8.675], [5.005, 0.072, 12.744], [7.79, 6.972, 11.479], [2.973, 2.084, 6.757], [9.445, 7.507, 9.372], [0.846, 8.879, 5.11], [9.838, 5.394, 14.152], [8.918, 4.305, 6.099], [3.311, 3.931, 15.211], [2.829, 0.178, 23.591], [9.449, 7.176, 22.128], [5.315, 1.927, 21.828], [7.639, 5.332, 19.4], [5.313, 5.426, 21.835], [4.123, 7.148, 20.071], [6.571, 4.641, 16.046], [1.546, 4.058, 19.11], [3.358, 6.522, 17.756], [9.31, 7.254, 19.867], [0.064, 8.925, 21.836], [-0.034, 3.696, 16.302], [0.062, 5.427, 21.841], [8.676, 5.121, 15.77], [3.83, 3.962, 16.754], [1.536, 1.927, 23.22], [5.333, 0.162, 17.418], [8.078, 3.675, 23.596], [8.039, 1.932, 21.632], [2.108, 8.604, 15.416], [8.565, 0.006, 15.464], [2.791, 1.934, 21.636], [3.487, 0.199, 20.02], [9.449, 3.676, 22.125], [-0.126, 3.4, 18.272], [0.573, 4.981, 11.894], [5.576, 3.452, 17.541], [7.994, 1.717, 19.518], [5.314, 8.926, 21.832], [0.29, 2.697, 13.41], [6.818, 0.08, 18.978], [2.79, 8.924, 21.639], [2.827, 3.676, 23.594], [8.036, 5.425, 21.64], [1.535, 5.425, 23.224], [2.87, 8.844, 19.507], [6.878, 7.403, 19.161], [8.075, 8.975, 19.499], [1.535, 8.925, 23.223], [7.485, 1.431, 14.643], [8.078, 0.179, 23.586], [8.076, 7.176, 23.598], [6.784, 8.925, 23.22], [5.803, 5.374, 18.448], [9.452, 0.177, 22.119], [5.636, 3.675, 23.646], [2.786, 5.425, 21.638], [6.786, 1.927, 23.216], [2.826, 7.175, 23.593], [4.202, 0.177, 22.122], [5.639, 0.178, 23.646], [0.386, 3.675, 23.652], [2.784, 5.529, 19.519], [6.784, 5.425, 23.223], [3.932, 3.796, 20.013], [2.889, 2.1, 19.479], [0.389, 0.177, 23.646], [0.386, 7.178, 23.656], [5.636, 7.177, 23.648], [4.47, 1.833, 18.284], [1.187, 1.664, 18.493], [1.561, 7.139, 19.754], [4.198, 3.676, 22.12], [8.038, 8.922, 21.638], [8.815, 4.926, 17.867], [0.58, 6.624, 17.12], [0.064, 1.928, 21.832], [4.199, 7.174, 22.122], [9.227, 0.12, 20.086], [2.231, 6.753, 16.137], [9.244, 9.121, 17.782], [9.232, 3.573, 19.998], [1.211, 9.335, 18.425], [4.951, 6.717, 15.32], [5.531, 8.408, 14.796], [8.355, 3.248, 14.612], [5.16, 7.138, 18.424], [9.618, 4.045, 12.861], [8.342, 7.057, 15.954], [9.246, 1.673, 17.958], [2.57, 2.535, 14.911], [4.492, 8.906, 18.245], [8.237, 8.848, 16.067], [3.686, 0.138, 16.238], [0.164, 7.669, 18.568], [6.826, 3.329, 19.201], [2.436, 10.381, 14.911], [4.639, 4.255, 14.296], [2.281, 5.168, 15.018], [0.735, 2.498, 15.16], [0.85, 0.672, 15.916], [6.316, 9.224, 16.261], [0.118, 0.249, 17.712]]}, "run_times": ["melt and quench of 2 cells with the learned potential PET-MAD, 64 runs (165 atoms): 2,039 to 6,008 s each on 4 vCPUs (AMD EPYC, Intel Xeon).", "r²SCAN relaxation, 128 runs (165 atoms): 120 to 684 s each on 16 vCPUs (AMD EPYC, Intel Xeon).", "HSE06 single point, 4 runs (165 atoms): 611 to 783 s each on 16 vCPUs (AMD EPYC)."]}